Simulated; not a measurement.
{"formula": "Cs3Ca2I2Cl5", "space_group": "I4/mmm", "property": "effective masses", "method": {"name": "r²SCAN+rVV10 without spin–orbit coupling or phonons, as the bare bands' conductivity masses, averaged over each edge's carriers at 300 K", "program": "The DFT code and BoltzTraP2 26.3.1", "known_error": "In our tests against HSE06 with spin–orbit coupling, r²SCAN's mean masses were 8% off for the electrons of 12 semiconductors and 13% off for the holes of nine, which were mostly too light."}, "notes": ["A carrier's mass is the harmonic mean over directions.", "The distance to the next band is the least at one k-point, among the states within 0.1 eV of the edge.", "Spin–orbit coupling on its heavy atoms can change the masses markedly.", "Spin–orbit coupling splits a degenerate valence top, and can make the holes' density-of-states mass lighter.", "Values are capped at 50 mₑ. A heavier mass is only rough, and the interpolation's noise can make it far too light.", "The remaining notes are on the crystal's structure and ground state.", "The gap of a halide in r²SCAN+rVV10 is typically 25 to 35% too narrow, by our tests.", "With spin–orbit coupling a gap in r²SCAN+rVV10 is usually too narrow, so it needn't be nearer the real one than the gap without."], "structure": {"cell": {"a": 5.405, "c": 29.457}, "sites": [["Cs", "2a", 0, 0, 0], ["Cs", "4e", 0, 0, 0.1733], ["Ca", "4e", 0, 0, 0.4087], ["I", "4e", 0, 0, 0.3031], ["Cl", "2b", 0, 0, 0.5], ["Cl", "8g", 0, 0.5, 0.0887]], "relaxed_in": "r²SCAN+rVV10", "starting_structure": "a calculated one from the Alexandria database"}, "values": {"electron_mass_mₑ": 0.83, "electron_masses_by_direction_mₑ": {"in the ab plane": 0.55, "along c": "over 50"}, "electron_density_of_states_mass_mₑ": 1.3, "effective_density_of_conduction_states_at_300_K_per_cm3": 3.7e+19, "conduction_bottom_at": "Γ", "distance_to_the_next_conduction_band_eV": 0.05, "hole_mass_mₑ": 2.6, "hole_masses_by_direction_mₑ": {"in the ab plane": 1.7, "along c": "over 50"}, "hole_density_of_states_mass_mₑ": 7.3, "effective_density_of_valence_states_at_300_K_per_cm3": 4.9e+20, "valence_top_at": "Γ", "distance_to_the_next_valence_band_eV": 0.0}, "ground_state": {"method": "r²SCAN+rVV10", "program": "dft", "energy_above_hull_meV_per_atom": 0, "magnetic_order": "none"}, "notes_on_the_results": {"notes": ["Electrons, whose edge lies at Γ: 0.55 mₑ in the ab plane and over 63 along c, with a harmonic mean of 0.83. Their density-of-states mass, with all bands and valleys, is 1.31 mₑ. At the edge's own wavevector, the next band lies 0.12 eV higher. Among the states within 0.1 eV of the edge, that vertical distance falls to about 0.05 eV.", "Holes, whose edge lies at Γ: 1.73 mₑ in the ab plane and 470 along c, with a harmonic mean of 2.60. Their density-of-states mass, with all bands and valleys, is 7.25 mₑ. Two bands meet at the edge, to within 5 meV."]}, "run_times": {"this_property": ["r²SCAN+rVV10 single point with band energies, 3 runs (12 atoms, 25 k-points): from 9 s (bands at 21 k-points) to 34 s (bands at 19 k-points) on 4 vCPUs, summing to 52 s.", "r²SCAN+rVV10 single point with band energies, 4 runs (12 atoms, 25 k-points): from 10 s (bands at 113 k-points) to 48 s (bands at 320 k-points) on 16 vCPUs, summing to 88 s.", "BoltzTraP2, band interpolation and Boltzmann transport (12 atoms, 11 bands, 375 irreducible k-points): 9 s on 4 vCPUs (AMD EPYC).", "Together these used 28 vCPU-minutes."]}}